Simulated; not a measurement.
{"formula": "Sr2HoSbO6", "space_group": "P2_1/c", "property": "effective masses", "method": {"name": "r²SCAN without spin–orbit coupling or phonons, as the bare bands' conductivity masses, averaged over each edge's carriers at 300 K", "program": "Our DFT code and BoltzTraP2 26.3.1"}, "notes": ["A carrier's mass is the harmonic mean over directions.", "The distance to the next band is the least at one k-point, among the states within 0.1 eV of the edge.", "Real 4f levels, which are left out, can lie within the gap, and then take the place of a band edge.", "Coordinates of k are in the reciprocal axes of the conventional cell.", "The remaining notes are on the crystal's structure and ground state.", "Ho is calculated as trivalent, with its 4f electrons held in the core, so their moment and levels are left out. Its PAW file is pslibrary's, regenerated with an added f projector that was set by agreement with VASP.", "The gap in r²SCAN is usually too narrow, but the 4f levels that are left out, above all Pr's and Tb's, can really lie inside a wide gap, and make the real one narrower still.", "The ground state's values with spin–orbit coupling are our DFT code's without it, plus the changes that VASP finds in r²SCAN, since our DFT code can't add it with our PAW files that hold 4f electrons in the core."], "caution": "Some of these results are doubtful; see the notes after them.", "structure": {"cell": {"a": 5.804, "b": 5.847, "c": 10.051, "beta": 125.07}, "sites": [["Sr", "4e", 0.2578, 0.0315, 0.7505], ["Ho", "2a", 0, 0, 0], ["Sb", "2d", 0.5, 0, 0.5], ["O", "4e", 0.1905, 0.0187, 0.2642], ["O", "4e", 0.2675, 0.7023, 0.038], ["O", "4e", 0.3406, 0.228, 0.04]], "relaxed_in": "r²SCAN", "starting_structure": "a calculated one from the Materials Project"}, "values": {"electron_mass_mₑ": 0.43, "electron_masses_by_direction_mₑ": {"along b": 0.42, "normal to the bc plane": 0.43, "along c": 0.44}, "electron_density_of_states_mass_mₑ": 0.42, "effective_density_of_conduction_states_at_300_K_per_cm3": 6.8e+18, "conduction_bottom_at": "Γ", "distance_to_the_next_conduction_band_eV": 0.23, "hole_mass_mₑ": 7.0, "hole_masses_by_direction_mₑ": {"at 3° from c": 6.3, "at 3° from the normal to the bc plane": 7.4, "along b": 7.6}, "hole_density_of_states_mass_mₑ": 15, "effective_density_of_valence_states_at_300_K_per_cm3": 1.4e+21, "valence_top_at": "zone-boundary point k = (0.5, 0.5, −0.5)", "distance_to_the_next_valence_band_eV": 0.0}, "ground_state": {"method": "r²SCAN", "program": "our DFT code", "energy_above_hull_meV_per_atom": 0, "magnetic_order_without_4f_moments": "none"}, "notes_on_the_results": {"notes": ["Two bands meet at the valence top.", "The remaining notes are on the crystal's structure and ground state.", "Learned potentials relaxed some other structures of this formula and put them higher, and DFT didn't calculate them, so one may still be lower."], "on_the_method": {"known_error": "We have no test on bands as narrow as its holes', whose masses depend strongly on the functional, and whose real carriers often hop as small polarons."}}, "run_times": {"this_property": ["Our DFT code, r²SCAN single point with band energies, 6 runs (20 atoms, 36 k-points): from 9 s (bands at 58 k-points) to 19 s (bands at 320 k-points) on 16 vCPUs (AMD EPYC), summing to 84 s.", "Our DFT code, r²SCAN single point with band energies (20 atoms, 36 k-points, bands at 1 k-point): 10 s on 4 vCPUs (AMD EPYC).", "BoltzTraP2, band interpolation and Boltzmann transport (20 atoms, 10 bands, 638 irreducible k-points): 43 s on 4 vCPUs (AMD EPYC).", "Together these used 26 vCPU-minutes."]}}